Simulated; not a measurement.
{"formula": "Rb2Na2BaBi2", "space_group": "R-3m", "property": "spin–orbit splittings at the band edges", "method": {"name": "r²SCAN with spin–orbit coupling", "program": "dft", "known_error": "In our tests on 11 semiconductors with no atom heavier than tellurium, r²SCAN's split-off energies were typically 5% under the measured ones (in Carrier and Wei, arXiv:cond-mat/0403409), while its gaps are usually too narrow, and its spin splittings have had only one test against measurement (Sakano et al., arXiv:1205.3005)."}, "notes": ["The bands, and so the gap, were made self-consistent with spin–orbit coupling, with no atom moved.", "The crystal has an inversion, which with time reversal keeps every level twofold, so no band's spins are split.", "Coordinates of k are in the reciprocal axes of the conventional cell.", "The remaining notes are on the crystal's structure and ground state.", "The ground state's two gaps alone don't show whether spin–orbit coupling has inverted the bands.", "Without spin–orbit coupling, the gap in r²SCAN+rVV10 of a compound of Pb, Bi or Po can be far wider than the real one, as it is in PbTe and Bi₂Te₃.", "With spin–orbit coupling a gap in r²SCAN+rVV10 is usually too narrow, unless the bands are inverted, so it needn't be nearer the real one than the gap without."], "caution": "Some of these results are doubtful; see the notes after them.", "values": {"r²SCAN_gap_without_the_coupling_eV": 0.65, "r²SCAN_gap_with_the_coupling_eV": 0.17, "valence_top_at": "zone-boundary point k = (0, 0, 1.5)", "conduction_bottom_at": "Γ", "valence_spin_splitting_meV": 0, "valence_spin_splitting_coefficient_α_eV_Å": 0, "conduction_spin_splitting_meV": 0, "conduction_spin_splitting_coefficient_α_eV_Å": 0}, "structure": {"cell": {"a": 5.588, "c": 30.134}, "sites": [["Rb", "6c", 0, 0, 0.1336], ["Na", "6c", 0, 0, 0.3887], ["Ba", "3a", 0, 0, 0], ["Bi", "6c", 0, 0, 0.2668]], "relaxed_in": "r²SCAN+rVV10", "starting_structure": "a calculated one from the Alexandria database"}, "ground_state": {"method": "r²SCAN+rVV10", "program": "dft", "energy_above_hull_meV_per_atom": 24, "magnetic_order": "none"}, "notes_on_the_results": {"notes": ["In so narrow a gap the coupling may have inverted the bands, which this calculation doesn't check.", "Without the coupling, neither edge is a threefold level that lies clear of the other bands, so no split-off energy is given."]}, "run_times": {"this_property": ["r²SCAN single point, 2 runs (7 atoms): 8 s (32 k-points) and 14 s (196 k-points) on 4 vCPUs (Intel Xeon).", "r²SCAN single point with band energies, 3 runs (7 atoms, 100 k-points): from 8 s (bands at 7 k-points) to 17 s (bands at 68 k-points) on 4 vCPUs (Intel Xeon), summing to 37 s.", "r²SCAN+SOC single point with band energies (7 atoms, 64 k-points, with a search for the band edges over many further k-points): 12 s on 16 vCPUs (Intel Xeon).", "Together these used 7.1 vCPU-minutes."]}}